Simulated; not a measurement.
{"formula": "Ba2YScS5", "space_group": "Cmc2_1", "property": "Seebeck coefficient against doping and temperature", "of": {"carriers": "electrons"}, "method": {"name": "Boltzmann equation at a constant relaxation time, on HSE06's bands with spin–orbit coupling, as our own script fitted them to its levels and r²SCAN's", "program": "The DFT code and BoltzTraP2 26.3.1", "known_error": "In our only tests with gaps over 1 eV in r²SCAN, on three oxides and TiCoSb, whose gaps reach 2.2 eV, it fell short of all 14 measured coefficients, typically by a third. Our checks add no k-points between the lines that a note describes, so a value can occasionally be off by several times what they show, above all where many bands cross near an edge, as in a supercell."}, "notes": ["Each mass is that of one parabolic band with as many electrons and the same conductivity or Seebeck coefficient.", "The values without an axis are for grains of all orientations side by side.", "While one sign of carrier conducts, the coefficient depends on how the relaxation time changes with energy, and not on its length. The second set of values has scattering in proportion to the density of states, which in doped crystals missed measurements by more, nearly always falling short, and sometimes had the wrong sign.", "The highest power factor is sought among the dopings of 10¹⁷ to 10²¹ per cm³ that give the coefficient the carriers' own sign, and leave the Fermi level within 0.5 eV of the gap.", "Doping only moves the Fermi level in the static crystal's bands, which is crude at 10²¹ per cm³. Phonon drag and polarons are left out, and whether the crystal can be so doped or so heated isn't calculated.", "The remaining notes are on the crystal's structure and ground state.", "The gap in r²SCAN+rVV10 is typically 20 to 30% too narrow, by our tests."], "values": {"net_doping_per_cm3": [1e+18, 1e+19, 1e+20, 1e+21], "seebeck_coefficient_microvolt_per_K": {"300 K": [-420, -228, -79, -19], "600 K": [-514, -318, -142, -40], "900 K": [-572, -375, -190, -64]}, "seebeck_coefficient_with_scattering_by_density_of_states_microvolt_per_K": {"300 K": [-373, -184, -45, 47], "600 K": [-459, -264, -93, 24], "900 K": [-513, -316, -134, 4]}, "seebeck_coefficient_by_axis_microvolt_per_K": {"a": {"300 K": [-421, -229, -80, -16], "600 K": [-517, -321, -146, -34], "900 K": [-576, -379, -193, -58]}, "b": {"300 K": [-414, -222, -65, -50], "600 K": [-491, -294, -108, -80], "900 K": [-536, -339, -149, -103]}, "c": {"300 K": [-421, -230, -81, null], "600 K": [-517, -322, -147, -43], "900 K": [-578, -381, -196, -67]}}, "conductivity_over_relaxation_time_1e18_per_ohm_m_s": {"300 K": [0.054, 0.54, 5.1, 33], "600 K": [0.051, 0.51, 4.8, 30], "900 K": [0.047, 0.46, 4.4, 26]}, "conductivity_over_relaxation_time_by_axis_1e18_per_ohm_m_s": {"a": {"300 K": [0.081, 0.8, 7.7, 55], "600 K": [0.077, 0.77, 7.4, 48], "900 K": [0.072, 0.71, 6.8, 41]}, "b": {"300 K": [0.024, 0.24, 2.0, 3.2], "600 K": [0.02, 0.2, 1.7, 4.0], "900 K": [0.016, 0.16, 1.3, 4.5]}, "c": {"300 K": [0.058, 0.58, 5.5, null], "600 K": [0.056, 0.56, 5.4, 37], "900 K": [0.052, 0.52, 5.0, 32]}}, "fermi_level_above_the_conduction_band_bottom_eV": {"300 K": [-0.06, 0.01, 0.13, 0.49], "600 K": [-0.18, -0.06, 0.11, 0.44], "900 K": [-0.32, -0.14, 0.07, 0.4]}, "conductivity_mass_in_electron_masses": {"300 K": [0.52, 0.52, 0.56, 0.84], "600 K": [0.55, 0.55, 0.58, 0.95], "900 K": [0.6, 0.61, 0.64, 1.1]}, "seebeck_mass_in_electron_masses": {"300 K": [0.57, 0.57, 0.59, 0.64], "600 K": [0.58, 0.59, 0.61, 0.67], "900 K": [0.61, 0.61, 0.63, 0.73]}, "highest_power_factor_over_relaxation_time_1e10_W_per_m_K2_s": {"300 K": 3.5, "600 K": 9.7, "900 K": 17}, "doping_at_that_power_factor_per_cm3": {"300 K": 4e+19, "600 K": 1e+20, "900 K": 2e+20}, "seebeck_coefficient_at_that_power_factor_microvolt_per_K": {"300 K": -131, "600 K": -132, "900 K": -145}, "gap_of_these_bands_eV": 2.72}, "structure": {"cell": {"a": 4.187, "b": 17.012, "c": 13.14}, "sites": [["Ba", "4a", 0, 0.1066, 0], ["Ba", "4a", 0, 0.1425, 0.3844], ["Y", "4a", 0, 0.2121, 0.673], ["Sc", "4a", 0, 0.4736, 0.2348], ["S", "4a", 0, 0.0517, 0.64], ["S", "4a", 0, 0.2832, 0.0375], ["S", "4a", 0, 0.3234, 0.3059], ["S", "4a", 0, 0.3726, 0.6905], ["S", "4a", 0, 0.4899, 0.9119]], "relaxed_in": "r²SCAN+rVV10", "starting_structure": "a calculated one from the Alexandria database"}, "ground_state": {"method": "r²SCAN+rVV10", "program": "dft", "energy_above_hull_meV_per_atom": 56, "magnetic_order": "none"}, "notes_on_the_results": {"notes": ["The bands are r²SCAN's, corrected by a fit to HSE06's own levels at 36 k-points. Near the edges the fit misses a point that is left out of it by about 4 meV, on average.", "The bands have a gap of 2.72 eV, against a gap of 2.19 eV in r²SCAN with spin–orbit coupling.", "The sums count the calculated bands' states within 1.2 eV of the band edges, with BoltzTraP2's limit on the Fermi function's argument (fd._FD_XMAX) set to 60. For the second set, our script finds the mean squared velocity at each energy in bins of 0.005 meV, on up to eight randomly shifted k-meshes.", "BoltzTraP2 interpolated the bands from 522 k-points that symmetry leaves distinct, and misses further points near the edges by about 2 meV. The crystal's lattice planes lie up to 13.1 Å apart, so each k-point near a band edge was put on a line of 16 across the zone, at right angles to those planes. As a check, the sums were repeated with lines of half as many, and with a Fourier series that is smoother from one line to the next, each time with other random shifts. That changes the given tables of Seebeck coefficients and conductivities by 5% or less, with a coefficient's size taken as at least 86 μV/K and at most 500. Any that it changes by over 5%, or doesn't give, is null, as is an axis's coefficient wherever its conductivity is. So is any mass or power factor that rests on one, or itself changes by over 10%, or whose best doping isn't settled."]}, "run_times": {"this_property": ["r²SCAN single point, 2 runs (18 atoms): 22 s (24 k-points) and 39 s (96 k-points) on 4 vCPUs (AMD EPYC).", "r²SCAN single point with band energies (18 atoms, 24 k-points, bands at 48 k-points): 19 s on 16 vCPUs (AMD EPYC).", "r²SCAN single point with band energies (18 atoms, 24 k-points, bands at 8 k-points): 30 s on 4 vCPUs (AMD EPYC).", "r²SCAN+SOC single point with band energies, 6 runs (18 atoms, 24 k-points): from 16 s (bands at 6 k-points) to 2.2 min (bands at 62 k-points) on 16 vCPUs, summing to 6.5 min.", "Gaussian-process model of a hybrid's correction to the bands, 3 runs: 1 to 2 s each on 4 vCPUs (AMD EPYC), summing to 5 s.", "HSE06+SOC single point with band energies, 2 runs (18 atoms, 10 k-points, light settings): 3.0 min (bands at 12 k-points) and 5.0 min (bands at 18 k-points) on 32 vCPUs (Intel Xeon).", "r²SCAN+SOC single point with band energies, 5 runs (18 atoms, 24 k-points): from 2.4 min to 6.3 min (both of those: bands at 80 k-points) on 16 vCPUs (Intel Xeon), summing to 18 min.", "BoltzTraP2, band interpolation and Boltzmann transport, 3 runs (18 atoms, 40 bands): from 33 s (277 irreducible k-points) to 53 s (522 irreducible k-points) on 4 vCPUs (AMD EPYC), summing to 2.1 min.", "Together these used 11 vCPU-hours."]}}